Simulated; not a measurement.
{"formula": "K3Cu3Th2S7", "space_group": "Cmcm", "property": "relaxed structure and ground state", "method": {"name": "BEEF-vdW", "program": "VASP 6.6.1", "in_general": "The crystal is relaxed with density functional theory in VASP, a plane-wave PAW code, using BEEF-vdW, a nonlocal van der Waals functional that was trained on molecules, solids and surfaces, with spin. DFT starts from a learned potential's guess (PET-MAD or PET-OMat) where that lies near the starting structure, and from the starting structure too where the guess goes far. A few collinear magnetic orders are tried wherever a moment survives, and the relaxation keeps the starting symmetry unless such an order lowers it. All this is at 0 K, for perfectly ordered crystals, without zero-point energy, spin–orbit coupling or a Hubbard U. VASP gives the energies, forces and stresses, and our own optimiser moves the atoms and the cell, with the stress corrected for the finite cutoff.", "caveats": ["Its structure was published in Pbcn, which lies within 0.1 Å of Cmcm, the group used here."]}, "notes": ["Thorium has no stable isotope, so this crystal is radioactive."], "structure": {"cell": {"a": 4.096, "b": 14.419, "c": 24.859}, "sites": [["K", "4c", 0, 0.0669, 0.25], ["K", "8f", 0, 0.4541, 0.5628], ["Cu", "4c", 0, 0.3393, 0.25], ["Cu", "8f", 0, 0.2624, 0.0372], ["Th", "8f", 0, 0.192, 0.6421], ["S", "4c", 0, 0.7468, 0.25], ["S", "8f", 0, 0.1415, 0.5332], ["S", "8f", 0, 0.1824, 0.1207], ["S", "8f", 0, 0.4314, 0.172]], "relaxed_in": "BEEF-vdW", "starting_structure": "a calculated one from the Materials Project", "before_relaxation": {"space_group": "Cmcm", "cell": {"a": 4.068, "b": 14.262, "c": 24.76}, "sites": [["K", "4c", 0, 0.0692, 0.25], ["K", "8f", 0, 0.4539, 0.5622], ["Cu", "4c", 0, 0.3406, 0.25], ["Cu", "8f", 0, 0.2633, 0.0376], ["Th", "8f", 0, 0.1908, 0.6419], ["S", "4c", 0, 0.7488, 0.25], ["S", "8f", 0, 0.1426, 0.5326], ["S", "8f", 0, 0.1825, 0.12], ["S", "8f", 0, 0.4334, 0.1726]]}}, "values": {"volume_Å3_per_atom": 24.47, "density_g_per_cm3": 4.51, "formation_energy_eV_per_atom": -1.373, "band_gap_eV": 1.6, "least_direct_gap_eV": 1.6, "magnetic_order": "none"}, "measured": ["Measured at an unlisted temperature, in space group Pbcn: a = 4.051 Å, b = 14.023 Å and c = 24.633 Å (Selby et al., Inorganic Chemistry, 2005; COD 4309517). The relaxed volume is 4.9% larger. The relaxed crystal is more symmetric than the measured one: its cell's shape differs by strains of up to 1.2%, and its atoms are displaced by up to 0.07 Å. The measured crystal has twice as many atoms in its primitive cell."], "notes_on_the_results": {"notes": ["Relaxed K₃Cu₃Th₂S₇: space group Cmcm, 30 atoms in the primitive cell, 24.47 Å³ per atom, 4.51 g/cm³", "Neighbours: K1 has 8 S (2 at 3.30, 4 at 3.43 and 2 at 3.62 Å). K2 has 7 S (3 at 3.18, 2 at 3.43 and 2 at 3.47 Å) and 1 K at 3.39 Å. Cu1 has 4 S (2 at 2.35 and 2 at 2.44 Å) and 4 Th at 3.40 Å [CuS₄ tetrahedron]. Cu2 has 4 S (1 at 2.38 and 3 at 2.47 Å), 2 Cu at 2.78 Å and 2 Th at 3.38 Å [CuS₄ tetrahedron]. Th has 6 S at 2.79 to 2.82 Å and 4 Cu (2 at 3.38 and 2 at 3.40 Å) [ThS₆ octahedron, angles 86 to 95°]. S1 has 2 Cu at 2.44 Å (114° apart), 2 Th at 2.82 Å and 2 K at 3.30 Å. S2 has 3 Cu at 2.47 Å, 1 Th at 2.80 Å and 4 K (2 at 3.43 and 2 at 3.47 Å). S3 has 1 Cu at 2.38 Å, 2 Th at 2.79 Å and 3 K (2 at 3.18 and 1 at 3.62 Å). S4 has 1 Cu at 2.35 Å, 2 Th at 2.81 Å and 3 K (1 at 3.18 and 2 at 3.43 Å). The shortest K–Cu distance is 3.72 Å.", "Formation energy: −1.373 eV per atom, from bcc K (space group Im-3m), fcc Cu (space group Fm-3m), fcc Th (space group Fm-3m) and orthorhombic S₈ (space group Fddd).", "Magnetism: no moments survive from a start with parallel spins.", "Band gap (BEEF-vdW): 1.60 eV, direct, at the zone-boundary point k = (0, 1, 0). Here k is in the reciprocal axes of the conventional cell."]}, "run_times": {"this_calculation": ["The learned potential PET-MAD, first guess at the structure, which DFT may not use (30 atoms): 20 s on 4 vCPUs (AMD EPYC).", "VASP, BEEF-vdW single point, 2 runs (30 atoms): 4.1 min (12 k-points, spin-polarised, light settings) and 21 min (40 k-points) on 32 vCPUs (AMD EPYC).", "The learned potential PET-OMat, finite-difference Hessian to precondition DFT's relaxation (30 atoms): 10 s on 4 vCPUs (Intel Xeon).", "VASP, BEEF-vdW relaxation (30 atoms, 12 k-points, 4 steps): 11 min on 32 vCPUs (AMD EPYC).", "VASP, BEEF-vdW single point with band energies (30 atoms, 20 k-points, bands at 59 k-points): 21 min on 32 vCPUs (AMD EPYC).", "Together these used 30 vCPU-hours."]}}